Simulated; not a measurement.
{"material": "amorphous Zr₄₄Y₂₈Hf₁₅Si₁₃ oxide", "family": "amorphous high-κ oxides", "design": {"base": "Zr", "second": "Y", "second_percent": 28, "third": "Hf", "third_percent": 15, "fourth": "Si", "fourth_percent": 13, "nitrogen": 0}, "nominal_atomic_percent": {"Hf": 5.24, "O": 65.03, "Si": 4.55, "Y": 9.79, "Zr": 15.38}, "method": "One cell of this glass, which learned potentials quenched from the melt and DFT then relaxed. One cell's values scatter about the glass's. Springs kept the hot anions from pairing. So fast a quench leaves more disorder than a real glass has, and the composition may really crystallise or unmix. VASP then calculated the cells in r²SCAN+rVV10 at one k-point, without spin. A cell counts as relaxed if no force is over 0.15 eV/Å. A learned potential proposes how the ions follow a strain or a field, and directions in which it slides are pinned. That can leave one cell's modulus a fifth too high. The moduli are Voigt's averages, an upper bound. Neighbours are counted within 1.32 times the cation's usual distance to its three nearest anions, and their means are over the cations. The mean bond length averages each kind of bond's median. The formation energy is from the elements' crystals and molecules, whose runs had their own cutoff and k-meshes, with no correction. The electrons' responses are plain r²SCAN's. The spectrum is of independent electrons on a finer mesh, with the empty bands raised by HSE06's shift. Tauc's line is fitted where α is 30,000 to 200,000 per cm, and no gap is given where it ends well below the cells' lowest transitions. The index is at 633 nm, from ε∞ in a finite field, with that spectrum's dispersion.", "check_against_measurements": {"summary": "Against measurements on dense films and bulk glasses of oxides and oxynitrides, this method's mean error, and its root-mean-square error in a change, were: density 1% low and 5% (45 cases); Young's modulus 18% low and 21% (29 cases); index 1% high and 3% (34 cases); dielectric constant κ 3% low and 37% (76 cases); Tauc gap 13% low and 23% (31 cases, and 1 with no value). Over amorphous materials of all sorts, they were 1% high and 2% for 50 bond lengths, and 1% high and 13% for 53 coordination numbers. No formation energy or thermal conductivity was compared.", "properties": {"density": {"bar": "met", "least_change_taken_as_resolved": "12%"}, "Young's modulus": {"bar": "missed, with an error in a change of 21% (23% among films), against a bar of 11% and 64% for predicting no change", "least_change_taken_as_resolved": "26%"}, "refractive index": {"bar": "missed, with an error in a change of 4.1% among films, against a bar of 3.5% and 19% for predicting no change", "least_change_taken_as_resolved": "7%"}, "dielectric constant κ": {"bar": "missed, with an error in a change of 37% (45% among films), against a bar of 15% and 90% for predicting no change", "least_change_taken_as_resolved": "57%"}, "Tauc gap": {"bar": "missed, with an error in a change of 23%, against a bar of 9% and 39% for predicting no change", "least_change_taken_as_resolved": "26%"}, "mean bond length": {"bar": "missed, with an error in a change of 2.7% among films, against a bar of 2% and 22% for predicting no change", "least_change_taken_as_resolved": "4%"}, "mean coordination number": {"bar": "missed, with an error in a change of 13% (15% among films), against a bar of 10% and 69% for predicting no change", "least_change_taken_as_resolved": "17%"}}}, "known_limit": "In the comparison with measurements, five of nine films with much La or Zr had a calculated κ of 1.6 to 1.8 times the measured one, though two of LaLuO₃ had a third too little. So a rise in κ that comes from adding either may not be real.", "atoms_in_the_cell": {"Hf": 6, "O": 67, "Si": 4, "Y": 10, "Zr": 16}, "density_g_per_cm3": 5.597, "mean_coordination": 6.028, "mean_bond_length_angstrom": 2.144, "formation_energy_ev_per_atom": -3.637, "static_dielectric_constant": 17.531, "refractive_index": 2.023, "tauc_gap_ev": 5.447, "electronic_dielectric_constant": 3.972, "hse06_gap_between_levels_at_gamma_ev": 5.27, "failures": ["It gave no elastic constants. They came out unstable, which this method's noise can cause."], "structure_from_the_learned_potential": {"cubic_cell_side_angstrom": 11.124, "positions_angstrom": {"Hf": [[10.346, 10.741, 2.779], [10.132, 4.641, 7.922], [2.011, 1.628, 2.701], [2.032, 5.2, 10.801], [10.102, 6.535, 10.381], [4.733, 0.617, 4.542]], "O": [[8.043, 6.665, 10.035], [10.773, 8.44, 9.915], [9.608, 4.49, 9.964], [5.138, 2.298, 5.575], [9.87, 4.272, 3.032], [6.037, 6.067, 8.291], [0.028, 9.815, 7.646], [8.266, 4.068, 7.68], [2.364, 5.046, 4.731], [3.459, 6.649, 0.549], [7.927, 9.586, 8.556], [6.598, 4.176, 3.944], [9.695, 1.372, 3.778], [9.4, 0.901, 9.017], [9.409, 7.924, 3.839], [10.938, 4.339, 6.038], [6.272, 8.353, 5.871], [6.706, 1.553, 1.825], [5.906, 0.822, 8.35], [1.053, 0.695, 10.11], [10.846, 9.205, 1.466], [5.065, 9.069, 8.673], [1.357, 2.249, 4.672], [1.406, 3.231, 10.673], [10.507, 1.152, 6.356], [0.157, 10.086, 4.287], [4.686, 8.909, 1.894], [3.323, 5.335, 9.395], [5.132, 5.168, 5.725], [3.875, 8.091, 4.606], [0.475, 0.743, 1.742], [3.099, 3.62, 7.055], [4.121, 1.969, 3.001], [3.842, 4.146, 0.74], [8.238, 2.577, 5.371], [5.051, 10.951, 11.102], [6.027, 5.629, 0.564], [1.672, 3.54, 2.458], [7.732, 0.102, 11.078], [7.005, 7.904, 2.805], [6.083, 10.511, 3.944], [9.259, 6.884, 1.145], [5.643, 3.541, 7.861], [6.744, 2.627, 10.632], [3.359, 6.912, 6.927], [3.552, 1.984, 9.594], [2.336, 1.179, 7.183], [8.414, 10.25, 2.849], [0.125, 6.215, 4.106], [0.562, 7.209, 6.364], [8.926, 8.577, 6.22], [1.689, 7.784, 3.16], [2.881, 10.988, 3.879], [2.168, 8.932, 9.622], [7.899, 5.933, 5.69], [0.523, 6.228, 0.75], [9.022, 2.297, 0.883], [0.72, 6.011, 9.255], [9.669, 6.621, 7.881], [2.363, 9.594, 1.01], [2.315, 9.093, 6.723], [0.202, 3.071, 8.344], [2.776, 1.392, 0.806], [4.579, 5.706, 2.798], [8.396, 11.072, 5.723], [4.387, 10.888, 6.31], [6.508, 8.744, 11.099]], "Si": [[9.249, 1.307, 5.333], [7.636, 1.632, 0.446], [4.494, 5.561, 1.191], [2.206, 1.807, 10.467]], "Y": [[4.796, 2.087, 0.621], [7.563, 7.548, 7.816], [5.933, 6.679, 4.319], [8.223, 3.0, 3.061], [7.104, 4.551, 9.519], [1.283, 10.802, 5.965], [4.18, 3.928, 4.121], [6.475, 10.237, 1.728], [10.436, 2.313, 10.264], [4.048, 8.77, 10.857]], "Zr": [[9.783, 6.846, 5.537], [0.449, 4.175, 3.929], [7.296, 7.196, 0.852], [0.955, 8.063, 8.204], [7.852, 9.291, 4.574], [6.397, 10.524, 9.55], [2.124, 6.952, 5.097], [4.364, 1.819, 7.593], [9.369, 10.679, 7.664], [0.847, 9.864, 10.931], [6.885, 4.024, 6.08], [4.346, 8.867, 6.759], [3.101, 9.155, 2.925], [4.265, 5.26, 7.692], [1.318, 2.826, 6.714], [10.86, 7.339, 2.392]]}}, "structure_relaxed_by_dft": {"cubic_cell_side_angstrom": 11.095, "positions_angstrom": {"Hf": [[10.308, 10.751, 2.738], [10.181, 4.669, 7.94], [1.981, 1.628, 2.657], [2.009, 5.16, 10.822], [10.037, 6.507, 10.392], [4.695, 0.621, 4.501]], "O": [[7.996, 6.632, 10.036], [10.721, 8.4, 9.912], [9.553, 4.46, 9.96], [5.149, 2.263, 5.563], [9.811, 4.398, 3.068], [6.019, 6.031, 8.315], [0.053, 9.785, 7.611], [8.293, 4.099, 7.656], [2.331, 5.051, 4.732], [3.436, 6.626, 0.549], [7.947, 9.571, 8.551], [6.577, 4.195, 3.945], [9.724, 1.443, 3.74], [9.399, 0.892, 9.004], [9.382, 7.918, 3.848], [10.886, 4.307, 6.027], [6.253, 8.338, 5.863], [6.696, 1.552, 1.852], [5.918, 0.777, 8.246], [1.09, 0.666, 10.037], [10.802, 9.186, 1.47], [5.069, 9.056, 8.619], [1.429, 2.251, 4.642], [1.421, 3.196, 10.647], [10.525, 1.19, 6.327], [0.142, 10.145, 4.268], [4.7, 8.833, 1.832], [3.224, 5.316, 9.349], [5.138, 5.157, 5.74], [3.899, 8.063, 4.56], [0.45, 0.754, 1.639], [3.119, 3.592, 6.969], [4.087, 1.993, 2.989], [3.789, 4.131, 0.752], [8.237, 2.594, 5.354], [5.056, 10.94, 11.069], [5.997, 5.586, 0.622], [1.576, 3.535, 2.401], [7.745, 0.09, 11.075], [6.985, 7.923, 2.807], [6.032, 10.463, 3.933], [9.205, 6.894, 1.166], [5.65, 3.513, 7.856], [6.742, 2.601, 10.614], [3.432, 6.892, 6.907], [3.59, 1.981, 9.567], [2.303, 1.17, 7.234], [8.385, 10.272, 2.858], [0.15, 6.238, 4.132], [0.55, 7.04, 6.429], [8.909, 8.575, 6.218], [1.666, 7.807, 3.159], [2.853, 10.963, 3.798], [2.15, 8.878, 9.559], [7.863, 5.943, 5.688], [0.508, 6.207, 0.763], [9.015, 2.307, 0.912], [0.636, 5.939, 9.231], [9.615, 6.641, 7.891], [2.358, 9.549, 0.984], [2.249, 8.934, 6.529], [0.23, 3.072, 8.346], [2.788, 1.363, 0.794], [4.517, 5.675, 2.832], [8.408, 11.074, 5.679], [4.236, 10.853, 6.243], [6.502, 8.727, 11.023]], "Si": [[9.267, 1.339, 5.298], [7.634, 1.621, 0.474], [4.456, 5.537, 1.224], [2.228, 1.779, 10.417]], "Y": [[4.799, 2.09, 0.648], [7.517, 7.54, 7.823], [5.939, 6.635, 4.3], [8.208, 3.058, 3.05], [7.138, 4.506, 9.5], [1.36, 10.764, 5.927], [4.142, 3.907, 4.196], [6.466, 10.197, 1.722], [10.428, 2.297, 10.258], [4.039, 8.734, 10.783]], "Zr": [[9.744, 6.821, 5.552], [0.451, 4.191, 3.933], [7.245, 7.181, 0.851], [0.886, 8.009, 8.202], [7.834, 9.276, 4.565], [6.404, 10.502, 9.522], [2.097, 6.983, 5.098], [4.354, 1.789, 7.563], [9.369, 10.655, 7.62], [0.836, 9.84, 10.9], [6.893, 4.017, 6.097], [4.34, 8.811, 6.699], [3.125, 9.113, 2.889], [4.261, 5.221, 7.699], [1.307, 2.798, 6.693], [10.815, 7.319, 2.403]]}}, "run_times": ["melt and quench on the learned potential PET-MAD-S 1.6 (with VASP's single points, to correct its pressure), 6 runs (100 to 103 atoms): 5,755 to 7,686 s each on 4 vCPUs (AMD EPYC).", "r²SCAN+rVV10 relaxation in VASP, 6 runs (100 to 103 atoms): 294 to 605 s each on 16 vCPUs (AMD EPYC, Intel Xeon).", "r²SCAN response to a field in VASP, 4 runs (100 to 103 atoms): 863 to 2,780 s each on 16 vCPUs (AMD EPYC, Intel Xeon).", "r²SCAN+rVV10 force constants in VASP, 4 runs (100 to 103 atoms): 537 to 820 s each on 16 vCPUs (AMD EPYC, Intel Xeon).", "r²SCAN+rVV10 elastic constants in VASP, 5 runs (100 to 103 atoms): 559 to 1,182 s each on 16 vCPUs (AMD EPYC, Intel Xeon).", "HSE06 levels in VASP, 4 runs (100 to 103 atoms): 192 to 348 s each on 16 vCPUs (AMD EPYC).", "r²SCAN optical spectrum in VASP, 4 runs (100 to 103 atoms): 400 to 889 s each on 16 vCPUs (AMD EPYC).", "r²SCAN+rVV10 elastic constants in VASP, with no result: 765 s on 16 vCPUs (Intel Xeon)."]}